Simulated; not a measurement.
{"formula": "Hf4Pd15Au", "space_group": "P4/mmm", "property": "relaxed structure and formation energy", "method": {"name": "r²SCAN", "program": "dft", "known_error": "On alloys and other crystals with few anions or none in our tests, it missed measured formation enthalpies by 0.05 eV per atom and volumes by 1.5% on average. Its competing phases and elements may have used any of our builds. Put on one zero, their energies agreed within 0.13 meV per atom in nine of ten, but about one magnetic run in fifty ended in another state."}, "notes": ["A learned potential took the relaxation's first steps, and DFT finished it. No distortion of lower symmetry was looked for, except any that an order of spins or orbitals brings, so the crystal may be unstable against one.", "The values with spin–orbit coupling rest on a further run, with no atom moved. All the others leave it out.", "The hull is built from a list of measured and predicted phases of these elements, in the same method. Most of those were relaxed by a learned potential and then loosely by DFT, which in a few left the potential's cell as it was.", "In our tests the cohesive energies of 22 transition metals missed by 0.4 eV per atom on average, and a compound carries its elements' errors in proportion.", "The states at the Fermi level are averaged over about 0.1 eV.", "A label such as Hf1 counts that element's sites, in the structure's order.", "The formation energy is relative to hcp Hf, fcc Pd (ferromagnetic in r²SCAN, unlike the real metal; the moments lower that metal by about 10 meV per Pd atom) and fcc Au.", "Our list of phases has no other structure of this formula, so none was compared."], "structure": {"cell": {"a": 3.978, "c": 19.924}, "sites": [["Hf", "2g", 0, 0, 0.1962], ["Hf", "2g", 0, 0, 0.3994], ["Pd", "1c", 0.5, 0.5, 0], ["Pd", "2e", 0, 0.5, 0.5], ["Pd", "2h", 0.5, 0.5, 0.2025], ["Pd", "2h", 0.5, 0.5, 0.4006], ["Pd", "4i", 0, 0.5, 0.1035], ["Pd", "4i", 0, 0.5, 0.3014], ["Au", "1a", 0, 0, 0]], "relaxed_in": "r²SCAN", "before_relaxation": {"source": "a guess, made by putting other elements into another crystal's structure, and relaxing or resizing it with learned potentials", "space_group": "P4/mmm", "cell": {"a": 3.982, "c": 19.92}, "sites": [["Hf", "2g", 0, 0, 0.1963], ["Hf", "2g", 0, 0, 0.3995], ["Pd", "1c", 0.5, 0.5, 0], ["Pd", "2e", 0, 0.5, 0.5], ["Pd", "2h", 0.5, 0.5, 0.203], ["Pd", "2h", 0.5, 0.5, 0.4012], ["Pd", "4i", 0, 0.5, 0.1035], ["Pd", "4i", 0, 0.5, 0.302], ["Au", "1a", 0, 0, 0]]}}, "values": {"formation_energy_eV_per_atom": -0.746, "energy_above_hull_meV_per_atom": 0, "cohesive_energy_eV_per_atom": 5.26, "band_gap_eV": 0.0, "states_at_fermi_level_per_eV_per_atom": 0.2, "unenhanced_sommerfeld_coefficient_mJ_per_K2_per_mol_of_atoms": 0.47, "density_g_per_cm3": 13.21, "volume_Å3_per_atom": 15.76, "magnetic_order": "none", "formation_energy_with_spin_orbit_eV_per_atom": -0.745, "band_gap_with_spin_orbit_eV": 0.0, "states_at_fermi_level_with_spin_orbit_per_eV_per_atom": 0.21, "dimensions_of_bonding": 3, "is_polar": false, "nearest_neighbours_Å": {"Hf–Pd": 2.71, "Pd–Pd": 2.8, "Pd–Au": 2.81}, "neighbours": {"Hf1 and Hf2": "12 Pd at 2.71 to 2.89 Å [cuboctahedron]", "Pd1": "4 Au at 2.81 Å and 8 Pd at 2.86 Å [cuboctahedron]", "Pd2, Pd3 and Pd4": "8 Pd at 2.80 to 2.81 Å and 4 Hf at 2.81 to 2.82 Å [cuboctahedron]", "Pd5": "2 Hf at 2.71 Å, 8 Pd (2 at 2.80, 4 at 2.81 and 2 at 2.86 Å) and 2 Au at 2.86 Å [cuboctahedron]", "Pd6": "4 Hf (2 at 2.79 and 2 at 2.89 Å) and 8 Pd (4 at 2.80 and 4 at 2.81 Å) [cuboctahedron]", "Au": "12 Pd (4 at 2.81 and 8 at 2.86 Å) [cuboctahedron]"}, "shortest_distances_of_other_pairs_Å": {"Hf–Au": 3.91, "Hf–Hf": 3.98, "Au–Au": 3.98}, "lowest_mixture_of_other_formulas": [{"formula": "Hf3Pd12Au", "space_group": "P4/mmm", "share_of_atoms": 0.8, "formation_energy_eV_per_atom": -0.709, "structure_is_by_analogy": true}, {"formula": "HfPd3", "space_group": "P6_3/mmc", "share_of_atoms": 0.2, "formation_energy_eV_per_atom": -0.881, "structure_is_from": "the Materials Project"}], "energy_above_that_mixture_meV_per_atom": -2}, "notes_on_the_results": {"notes": ["The relaxed crystal is itself among the listed phases, one built by analogy with a form of Ti₄Pd₁₅Au.", "No lower state came from starting with parallel or opposed spins."]}, "run_times": {"relaxation_and_ground_state": ["The learned potential PET-MAD, first guess at the structure, which DFT may not use (20 atoms): 10 s on 4 vCPUs (AMD EPYC).", "r²SCAN single point, 7 runs (20 atoms): from 26 s (100 k-points, light settings) to 54 s (98 k-points, spin-polarised, light settings) on 4 vCPUs (Intel Xeon), summing to 4.5 min.", "r²SCAN single point, 4 runs: from 24 s (40 atoms, 49 k-points, spin-polarised, light settings) to 96 s (40 atoms, 50 k-points, spin-polarised, light settings) on 16 vCPUs (Intel Xeon), summing to 3.8 min.", "r²SCAN relaxation, 2 runs (20 atoms): 28 s (128 k-points, 5 steps) and 73 s (676 k-points, 4 steps) on 16 vCPUs (Intel Xeon).", "r²SCAN single point with band energies (20 atoms, 144 k-points, bands at 96 k-points): 29 s on 16 vCPUs (Intel Xeon).", "r²SCAN single point with density of states (20 atoms, 50 k-points, 400-point k-mesh for the density of states): 16 s on 16 vCPUs (Intel Xeon).", "r²SCAN+SOC single point with density of states (20 atoms, 50 k-points, 400-point k-mesh for the density of states): 1.9 min on 16 vCPUs (Intel Xeon).", "Together these used 2.5 vCPU-hours."]}}